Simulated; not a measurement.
{"formula": "Mo3B2", "space_group": "P4/mbm", "property": "surface energy and work function", "of": {"face": "(1 1 0)", "terminations": ["Mo, with 2 Mo at 0.66 Å beneath it as cut", "B, with Mo2B2 at 0.95 Å beneath it as cut"]}, "method": {"name": "r²SCAN on a slab", "program": "dft", "known_error": "In our r²SCAN tests, work functions were 0.2 eV too low on average and up to 0.7 (37 faces of 16 crystals), and five elements' mean surface energies within 21% of measurement; compounds' are untested."}, "notes": ["The surface stress is rough: in our test on one face of a metal, it went from 0.8 to 1.9 N/m with the mesh and the thickness.", "The cut breaks 37.4 Mo–B (2.35 to 2.43 Å) and 33.7 Mo–Mo (2.72 to 3.14 Å) bonds per nm², for the two new faces together.", "The slab's two sides differ, so its energy and stress are their means, and any pair of numbers is in the order of the terminations.", "The slab is bare and stoichiometric. A learned potential (PET-OMat) chose its cut and starting positions, from which r²SCAN relaxed it, with its middle held. A reconstruction may have been missed, and no other thickness was tried."], "values": {"mean_surface_energy_J_per_m2": 3.2, "work_function_eV": [4.79, 4.98], "mean_tensile_surface_stress_averaged_over_directions_N_per_m": 4.6, "outer_atoms_move_out_from_slab_middle_A": [{"Mo": -0.28}, {"B": -0.26}]}, "structure": {"cell": {"a": 6.01, "c": 3.145}, "sites": [["Mo", "2a", 0, 0, 0], ["Mo", "4h", 0.1729, 0.6729, 0.5], ["B", "4g", 0.3877, 0.8877, 0]], "relaxed_in": "r²SCAN", "starting_structure": "a calculated one from the Materials Project", "slab": {"atoms": 30, "thickness_A": 12.7, "surface_cell": {"a": 3.15, "b": 8.5, "gamma": 90.0}}}, "ground_state": {"method": "r²SCAN", "program": "dft", "energy_above_hull_meV_per_atom": 21, "magnetic_order": "none"}, "notes_on_the_results": {"notes": ["Another cut of this face gives 3.17 J/m², as the mean of its two sides."]}, "run_times": {"this_property": ["The learned potential PET-OMat, first guess at the structure, which DFT may not use (10 atoms): 9 s on 4 vCPUs (Intel Xeon).", "The learned potential PET-OMat, screening and relaxations of candidate slabs, 3 runs (at most 112 atoms): from 41 s (1 face) to 2.4 min (11 faces) on 16 vCPUs, summing to 3.8 min.", "r²SCAN relaxation in a fixed cell, 4 runs (cell with vacuum): from 1.9 min (30 atoms, 72 k-points, 5 steps) to 7.7 min (60 atoms, 30 k-points, 6 steps) on 16 vCPUs (AMD EPYC), summing to 16 min.", "r²SCAN single point, 8 runs: from 7 s (10 atoms, 1,782 k-points) to 2.8 min (60 atoms, 63 k-points, cell with vacuum) on 16 vCPUs, summing to 5.7 min.", "Together these used 6.9 vCPU-hours.", "These runs were for 4 cuts of its faces together."]}}